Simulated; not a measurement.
{"formula": "C12H14I2N2", "space_group": "P2_1/c", "property": "effective masses", "method": {"name": "r²SCAN+rVV10 without spin–orbit coupling or phonons, as the bare bands' conductivity masses, averaged over each edge's carriers at 300 K", "program": "The DFT code and BoltzTraP2 26.3.1"}, "notes": ["A carrier's mass is the harmonic mean over directions.", "The distance to the next band is the least at one k-point, among the states within 0.1 eV of the edge.", "Spin–orbit coupling on its heavy atoms can change the masses markedly.", "Values are capped at 50 mₑ. A heavier mass is only rough, and the interpolation's noise can make it far too light.", "Coordinates of k are in the reciprocal axes of the conventional cell.", "The remaining notes are on the crystal's structure and ground state.", "With spin–orbit coupling a gap in r²SCAN+rVV10 is usually too narrow, so it needn't be nearer the real one than the gap without."], "caution": "Some of these results are doubtful; see the notes after them.", "structure": {"cell": {"a": 6.159, "b": 7.868, "c": 14.256, "beta": 96.15}, "sites": [["C", "4e", 0.0899, 0.2069, 0.0288], ["C", "4e", 0.1355, 0.1703, 0.8692], ["C", "4e", 0.1724, 0.6635, 0.0908], ["C", "4e", 0.2777, 0.1169, 0.0555], ["C", "4e", 0.321, 0.0749, 0.8922], ["C", "4e", 0.399, 0.0481, 0.9868], ["H", "4e", -0.012, 0.2394, 0.579], ["H", "4e", 0.0685, 0.1954, 0.7973], ["H", "4e", 0.1185, 0.547, 0.1229], ["H", "4e", 0.2549, 0.6348, 0.0289], ["H", "4e", 0.2792, 0.732, 0.144], ["H", "4e", 0.3246, 0.1009, 0.1304], ["H", "4e", 0.4039, 0.0267, 0.8344], ["N", "4e", 0.0218, 0.2327, 0.937], ["I", "4e", 0.3317, 0.5772, 0.8229]], "relaxed_in": "r²SCAN+rVV10", "starting_structure": "a measured one from the Crystallography Open Database"}, "values": {"electron_mass_mₑ": 8.6, "electron_masses_by_direction_mₑ": {"along a": 4.5, "along b": 8.1, "normal to the ab plane": "over 50"}, "electron_density_of_states_mass_mₑ": 13, "effective_density_of_conduction_states_at_300_K_per_cm3": 1.2e+21, "conduction_bottom_at": "near k = (0.42, 0.33, −0.42)", "distance_to_the_next_conduction_band_eV": 0.0, "hole_mass_mₑ": 5.1, "hole_masses_by_direction_mₑ": {"along b": 2.4, "along c": 5.9, "normal to the bc plane": "over 50"}, "hole_density_of_states_mass_mₑ": 6.6, "effective_density_of_valence_states_at_300_K_per_cm3": 4.2e+20, "valence_top_at": "Γ", "distance_to_the_next_valence_band_eV": 0.0}, "ground_state": {"method": "r²SCAN+rVV10", "program": "dft", "energy_above_hull_meV_per_atom": 192, "magnetic_order": "none"}, "notes_on_the_results": {"notes": ["Electrons, whose edge lies at a point near k = (0.42, 0.33, −0.42): 4.51 mₑ along a, 8.09 along b and 250 normal to the ab plane, with a harmonic mean of 8.59. Their density-of-states mass, with all bands and valleys, is 13.0 mₑ. At the edge's own wavevector, the next band lies 0.03 eV higher. Among the states within 0.1 eV of the edge, that vertical distance falls to zero.", "Holes, whose edge lies at Γ: 2.44 mₑ along b, 5.90 along c and 72 normal to the bc plane, with a harmonic mean of 5.06. Their density-of-states mass, with all bands and valleys, is 6.58 mₑ. At the edge's own wavevector, the next band lies 0.13 eV lower. Among the states within 0.1 eV of the edge, that vertical distance falls to zero.", "With spin–orbit coupling the valence top is at a point near k = (0.17, 0, 0.08), so the holes' masses may differ from these.", "The remaining notes are on the crystal's structure and ground state.", "In our tests on crystals of molecules, so narrow a gap in r²SCAN+rVV10 was typically 25 to 40% narrower than HSE06's, which may itself be too narrow."], "on_the_method": {"known_error": "We have no test on crystals of molecules or on bands as narrow as its electrons' and holes', whose masses depend strongly on the functional, and whose real carriers often hop as small polarons."}}, "run_times": {"this_property": ["r²SCAN+rVV10 single point with band energies, 6 runs (60 atoms, 18 k-points): from 6 s (bands at 1 k-point) to 94 s (bands at 320 k-points) on 16 vCPUs, summing to 4.5 min.", "BoltzTraP2, band interpolation and Boltzmann transport (60 atoms, 14 bands, 403 irreducible k-points): 6 s on 4 vCPUs (AMD EPYC).", "Together these used 73 vCPU-minutes."]}}